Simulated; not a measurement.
{"formula": "Ga2AlSb3", "space_group": "I-4m2", "property": "point defect", "of": {"defect": "Sb on Ga's site"}, "method": {"name": "HSE06 supercell at one k-point, with the atoms held where r²SCAN+rVV10 left them after a search in PBEsol, and corrected for its size", "program": "VASP 6.6.1, with our DFT code for the band gap and the permittivities, our DFT code for the step to the valence-band top, and pydefect 0.10.1 for the correction", "known_error": "This sort of defect wasn't checked systematically, but donors' levels deeper than 0.1 eV were 0.3 eV from measured ones on average, and anion vacancies' 0.5 eV. Any check of this hybrid's levels against measurement, here or in the notes, used r²SCAN's step from the supercell's highest filled level to the valence-band top. None was repeated with the hybrid's own step, which is used here. That step is calculated in our DFT code, and is taken to be the same in VASP."}, "notes": ["Charges from +2 to −4 were calculated, in a supercell of 54 atoms whose images lie 13.0 Å apart. There, at one mean-value k-point, away from Γ, VASP relaxed 29 defect structures with PBEsol, and then, with r²SCAN+rVV10, the best at each charge that the defect held. A relaxation stops, often at its first step in the second functional, once it is predicted to gain under 4 meV more in the first or 8 meV in the second, and that gain is counted. One that runs out of steps may have up to 50 meV left. The size correction (after Kumagai and Oba) uses a static permittivity of 14.3 to 14.4 by axis.", "Only the nearest neighbours are listed, so longer bonds may be left out.", "The remaining notes are on the crystal's structure and ground state.", "Without spin–orbit coupling, a narrow gap in r²SCAN+rVV10 of a compound of Sb, Te, Hg or Tl can be too wide as well as too narrow.", "With spin–orbit coupling a gap in r²SCAN+rVV10 is usually too narrow, so it needn't be nearer the real one than the gap without."], "values": {"host_band_gap_eV": 1.18, "stable_charges": [2, 1, 0], "transition_levels": [{"charges": "+2/+1", "above_valence_band_eV": 0.43, "below_conduction_band_eV": 0.75}, {"charges": "+1/0", "above_valence_band_eV": 0.86, "below_conduction_band_eV": 0.32}]}, "structure": {"cell": {"a": 4.329, "c": 18.37}, "sites": [["Ga", "4e", 0, 0, 0.3328], ["Al", "2a", 0, 0, 0], ["Sb", "2c", 0, 0.5, 0.25], ["Sb", "4f", 0, 0.5, 0.584]], "relaxed_in": "r²SCAN+rVV10", "starting_structure": "a guess, made by putting other elements into another crystal's structure, and relaxing or resizing it with learned potentials"}, "ground_state": {"method": "r²SCAN+rVV10", "program": "our DFT code", "energy_above_hull_meV_per_atom": 3, "magnetic_order": "none"}, "notes_on_the_results": {"notes": ["VASP then ran HSE06 on five of the defect's structures and on the perfect cell, with the atoms held. Those are the states that were stable in r²SCAN or might become so, and the hybrid hasn't tested any other charge. The valence-band top is the perfect cell's highest level, moved by HSE06's own step from its k-point to the true top, and the gap of 1.2 eV is HSE06's by our DFT code. These values leave out spin–orbit coupling, which narrows the ground state's gap by 0.21 eV. The step from the perfect cell's highest filled level to the valence-band top is 0.18 eV, by two HSE06 runs in our DFT code on r²SCAN+rVV10's structures: the perfect supercell at its one k-point, and the crystal's own cell on a k-mesh. Having only one k-point shifts that level, usually downwards through the exact exchange, and counting the step from it cancels that error.", "As the Fermi level rises through the gap, the defect's charge goes from +2 to +1, then 0. (+2/+1) lies 0.43 eV above the valence-band top and 0.75 eV below the conduction-band bottom. (+1/0) lies 0.86 eV above the valence-band top and 0.32 eV below the conduction-band bottom. No negative state was found to be stable in the gap (though the crossing (0/−1) lies only 0.12 eV inside the conduction band).", "Counting from the valence-band top, the study from r²SCAN+rVV10's energies, in the same gap, has (+2/+1) at 0.33 eV; (+1/0) at 0.76 eV; (0/−1) at 1.17 eV.", "At a charge of +2, it has 4 Sb at 2.84 Å, where Ga had 4 Sb at 2.65 Å. At a charge of +1, with one unpaired electron and 82% of the atoms' spin on five Sb, it has 4 Sb at 2.86 to 2.89 Å, where Ga had 4 Sb at 2.65 Å. At a charge of 0, it has 3 Sb at 2.82 Å, 2 Al at 3.29 to 3.32 Å and 1 Ga at 3.38 Å, where Ga had 4 Sb at 2.65 Å (of which 1 Sb is now 3.73 Å away), and lies 1.6 Å off the site."]}, "run_times": {"this_property": ["Our DFT code, r²SCAN single point, 2 runs (6 atoms): 6 s (64 k-points) and 9 s (243 k-points) on 4 vCPUs (AMD EPYC).", "Our DFT code, r²SCAN single point with band energies, 3 runs (6 atoms, 147 k-points): from 7 s (bands at 4 k-points) to 14 s (bands at 92 k-points) on 4 vCPUs (AMD EPYC), summing to 29 s.", "Our DFT code, HSE06 single point with band energies (6 atoms, 147 k-points, bands at 3 k-points): 72 s on 16 vCPUs (AMD EPYC).", "Our DFT code, r²SCAN DFPT Γ-point phonons, permittivity and Born charges with their ground state (6 atoms, 147 k-points, 1,176-point k-mesh for the density and further k-points of its own for the field's response): 53 s on 16 vCPUs (AMD EPYC).", "pydefect, finite-size charge corrections, 35 runs: 2 s each on 4 vCPUs, summing to 70 s.", "Our DFT code, HSE06 single point of the perfect supercell for the step to the valence-band top (54 atoms, 1 k-point): 27 s on 16 vCPUs (Intel Xeon).", "Our DFT code, HSE06 single point with band edges for the step to the valence-band top (6 atoms, 108 k-points): 19 s on 16 vCPUs (Intel Xeon).", "Its runs, timed or not, include those on the perfect crystal, and the semilocal search for the defect's structures."]}}